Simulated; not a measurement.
{"formula": "Rb4CoH6", "space_group": "Im-3m", "property": "electric field gradients and quadrupole couplings", "method": {"name": "r²SCAN", "program": "dft", "known_error": "In our tests on 74 crystals, 83 quadrupole couplings of various elements lay typically 10% from the measured ones, and within 25% four times in five, though small ones can be far off."}, "notes": ["The gradients are for atoms at rest. Vzz is the tensor's principal value of largest size. A coupling is the size of eQVzz/h, for the isotope's tabulated quadrupole moment Q (Stone, IAEA, INDC(NDS)-0833, 2021).", "Our tests had no ²H.", "The remaining notes are on the crystal's structure and ground state.", "r²SCAN puts the magnetic metals Cr, Fe and Co too low in energy beside many of their compounds, so this crystal's energy above the hull may be too high."], "caution": "Some of these results are doubtful; see the notes after them.", "values": {"sites": {"Rb": {"Vzz_1e21_V_per_m2": -15.2, "asymmetry": 0.0, "Vzz_axis": "along ⟨111⟩", "isotope": "87Rb", "quadrupole_coupling_size_MHz": 49.2, "highest_NQR_line_MHz": 24.6}, "Co": {"Vzz_1e21_V_per_m2": 0.0}, "H": {"Vzz_1e21_V_per_m2": 0.93, "asymmetry": 0.0, "isotope": "2H", "quadrupole_coupling_size_MHz": 0.064, "highest_NQR_line_MHz": 0.048}}}, "structure": {"cell": {"a": 8.095}, "sites": [["Rb", "8c", 0.25, 0.25, 0.25], ["Co", "2a", 0, 0, 0], ["H", "12e", 0.194, 0, 0]], "relaxed_in": "r²SCAN", "starting_structure": "a calculated one, made by putting other elements into a structure from the Materials Project or the Crystallography Open Database and relaxing it with the learned potential PET-OMat"}, "ground_state": {"method": "r²SCAN", "program": "dft", "energy_above_hull_meV_per_atom": 70, "magnetic_order": "none"}, "notes_on_the_results": {"notes": ["Among the atoms of Rb, Vzz lies along 4 different directions.", "At H, a coarser mesh of k-points may change the gradient by up to a quarter, or by 0.04 × 10²¹ V/m² where it is small.", "The remaining notes are on the crystal's structure and ground state.", "The ground state's Fermi level lies about 1.1 eV above a gap of about 0.3 eV, with 1 electron between them for every 11 atoms."]}, "run_times": {"this_property": ["r²SCAN single point with electric field gradients, 2 runs (11 atoms): 8 s (7×7×7 k-mesh) and 11 s (9×9×9 k-mesh) on 4 vCPUs (Intel Xeon)."]}}